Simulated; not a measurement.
{"formula": "CsTaCl2F4", "space_group": "P4_2/mcm", "property": "spin–orbit splittings at the band edges", "method": {"name": "r²SCAN with spin–orbit coupling", "program": "dft", "known_error": "In our tests on 11 semiconductors with no atom heavier than tellurium, r²SCAN's split-off energies were typically 5% under the measured ones (in Carrier and Wei, arXiv:cond-mat/0403409), while its gaps are usually too narrow, and its spin splittings have had only one test against measurement (Sakano et al., arXiv:1205.3005)."}, "notes": ["The bands, and so the gap, were made self-consistent with spin–orbit coupling, with no atom moved.", "The crystal has an inversion, which with time reversal keeps every level twofold, so no band's spins are split.", "The remaining notes are on the crystal's structure and ground state.", "The gap of a halide in r²SCAN is typically 25 to 35% too narrow, by our tests.", "With spin–orbit coupling a gap in r²SCAN is usually too narrow, so it needn't be nearer the real one than the gap without."], "structure": {"cell": {"a": 5.847, "c": 11.959}, "sites": [["Cs", "2b", 0, 0, 0.25], ["Ta", "2c", 0.5, 0.5, 0], ["Cl", "4i", 0.2136, 0.2136, 0], ["F", "8o", 0.3381, 0.3381, 0.3871]], "relaxed_in": "r²SCAN", "starting_structure": "a calculated one, made by putting other elements into a structure from the Materials Project or the Crystallography Open Database and relaxing it with the learned potential PET-OMat"}, "values": {"r²SCAN_gap_without_the_coupling_eV": 4.73, "r²SCAN_gap_with_the_coupling_eV": 4.62, "valence_top_at": "M", "conduction_bottom_at": "X", "valence_spin_splitting_meV": 0, "valence_spin_splitting_coefficient_α_eV_Å": 0, "conduction_spin_splitting_meV": 0, "conduction_spin_splitting_coefficient_α_eV_Å": 0}, "ground_state": {"method": "r²SCAN", "program": "dft", "energy_above_hull_meV_per_atom": 26, "magnetic_order": "none"}, "notes_on_the_results": {"notes": ["Without the coupling, the conduction edge at X has three levels within 60 meV. With it, the second pair of levels there lies 57 meV higher than the first, and the third 237 meV higher. The closest fit to one threefold level has a split-off energy of 204 meV, with the reverse of the coupling's sign in p orbitals. That doesn't count as a value, since without the coupling another level lies only 47 meV beyond them, and may be among those pairs.", "Without the coupling, the valence edge isn't a threefold level that lies clear of the other bands, so it gets no split-off energy."]}, "run_times": {"this_property": ["r²SCAN+SOC single point with band energies (16 atoms, 32 k-points, with a search for the band edges over many further k-points): 6 s on 16 vCPUs (AMD EPYC)."]}}